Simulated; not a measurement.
{"material": "amorphous Sb₄₂Ge₂₃Te₃₅", "nominal_atomic_percent": {"Ge": 23.0, "Sb": 42.0, "Te": 35.0}, "how_its_cells_were_made": "A learned potential (a NEP) cooled 6 melts of about 100 atoms (starting temperature 1200 K) at 0.7 to 2.1 K/ps, under 0.3 GPa, and another, PET-MAD, annealed them. VASP, in r²SCAN+rVV10 without spin, then relaxed each glass's atoms and volume at 0 K. The melts were cooled under a load, which was chosen to bring six trial glasses near their measured densities. So fast a quench leaves more disorder than a real glass has, and the composition may really crystallise or unmix.", "cells": 6, "density": {"method": "The volume that VASP's r²SCAN+rVV10 gave after the learned potential's quench.", "known_error": "It was about 4% under the measured density in 32 chalcogenide glasses and films.", "g_per_cm3": 5.83}, "thermal_conductivity": {"method": "Calculated by the harmonic theory of Allen and Feldman, in r²SCAN+rVV10 without spin, by our plane-wave PAW DFT code. That relaxed each cell's atoms again at its volume, to 0.003 eV/Å, and found its force constants by perturbation theory, at 300 eV and Γ. They were interpolated to 4×4×4 wavevectors. The long-ranged forces of the Born charges are left out in every cell, where the filled and empty levels at that k-point, which may be a defect's, lie within 0.5 eV, and the levels there are smeared by 0.05 eV. A mode's diffusivity sums its couplings to the others by the heat flux, and we gave that sum's delta function a Gaussian's standard deviation of 0.3 to 0.31 meV, which is four spacings of the lower half of the modes. The modes have Bose–Einstein statistics, and the structure is frozen at every temperature. Anharmonicity, the long free paths of sound waves, any electrons' heat and a film's interfaces are left out.", "known_error": "It usually reads low, and it failed its check on changes. For about 35 chalcogenide glasses and films at room temperature, it gave a median of about 0.75 of the measured value, and 0.6 to 1.15 for eight in ten. Most bulk selenides read about 0.7, as did Ge₂Sb₂Te₅, the best-measured film, while one laboratory's films and two Te-rich glasses mostly read high. It followed the changes among bulk Ge–Ga–Se glasses, but among like tellurides it did worse than assuming none. Other temperatures are unchecked, and many such glasses soften or crystallise below 600 K.", "numerical_tests": "In tests on about ten chalcogenide cells, another k-point moved the value at 300 K by up to 4%, and the recommended 500 eV by about 1% at most. Leaving out the Born charges' forces lowered it by 2 to 6%. VASP's force constants, with our own sum, gave 7% more in one cell. Twice the atoms moved GeSe₂'s by −1 ± 3%.", "at_300_k_w_per_m_k": 0.158, "its_standard_error_over_the_cells": 0.004, "by_cell_at_300_k_w_per_m_k": {"1": 0.151, "2": 0.152, "3": 0.153, "4": 0.154, "5": 0.161, "6": 0.176}, "thermal_diffusivity_at_300_k_mm2_per_s": 0.125, "by_temperature_w_per_m_k": {"100 K": 0.148, "150 K": 0.154, "200 K": 0.156, "250 K": 0.157, "300 K": 0.158, "400 K": 0.158, "500 K": 0.158, "600 K": 0.159}}, "minimum_thermal_conductivity": {"method": "Cahill and Pohl's formula, for comparison, with the speeds of sound from Voigt's averages of VASP's r²SCAN+rVV10 elastic constants. For those a learned potential proposed how the ions follow a strain.", "known_error": "It reads high. For about 35 chalcogenides, the value at 300 K was a median 1.3 times the measured one, and 1.1 to 2.1 for eight in ten. Such cells' Young's moduli average about 14% under the measured ones, so the speeds are probably a little low.", "longitudinal_and_transverse_speeds_km_per_s": [2.51, 1.39], "at_300_k_w_per_m_k": 0.29, "at_high_temperature_w_per_m_k": 0.29}, "thermodynamics": {"method": "Our harmonic sums over the same r²SCAN+rVV10 modes of our DFT code, at constant volume.", "known_error": "They weren't checked against measurements. They leave out anharmonicity, expansion, the glass transition and the configurational entropy.", "heat_capacity_j_per_g_k": {"100 K": 0.178, "150 K": 0.199, "200 K": 0.208, "250 K": 0.213, "300 K": 0.215, "400 K": 0.218, "500 K": 0.219, "600 K": 0.22}, "vibrational_entropy_at_300_k_j_per_k_and_mole_of_atoms": 46.9, "zero_point_energy_mev_per_atom": 19.9}, "vibrations": {"method": "Our sums over the same harmonic r²SCAN+rVV10 modes and Allen–Feldman diffusivities of our DFT code, with the cells pooled. A participation ratio is 1 where all atoms share a mode's energy equally.", "known_error": "They weren't checked against measurements. In four cells of various glasses, VASP's wavenumbers agreed within about 5 cm⁻¹ (root mean square). So small a cell describes the lowest band poorly, and overstates a localised mode's participation ratio.", "columns": ["per cent of the modes", "their mean diffusivity in mm²/s", "per cent of the conductivity at 300 K", "their mean participation ratio at Γ"], "by_wavenumber_per_cm": {"0 to 20": [2.5, 0.54, 11.2, 0.34], "20 to 40": [10.5, 0.295, 25.5, 0.47], "40 to 60": [15.6, 0.216, 27.5, 0.5], "60 to 80": [14.9, 0.155, 18.7, 0.47], "80 to 100": [8.8, 0.093, 6.6, 0.32], "100 to 120": [6.4, 0.048, 2.5, 0.19], "120 to 140": [8.2, 0.045, 2.9, 0.22], "140 to 160": [12.2, 0.035, 3.4, 0.22], "160 to 180": [6.9, 0.019, 1.0, 0.13], "180 to 200": [5.1, 0.009, 0.3, 0.06], "200 to 220": [4.6, 0.008, 0.3, 0.06], "220 to 240": [1.9, 0.005, 0.1, 0.04], "240 to 260": [1.7, 0.003, 0.0, 0.04], "260 to 280": [0.6, 0.0, 0.0, 0.03]}}, "notes_on_the_results": {"remarks": ["1 of the 6 melts showed Bragg peaks at first, and ended amorphous only when cooled again, faster."]}, "run_times": ["r²SCAN+rVV10 relaxation, perturbation theory and Allen–Feldman sums in our DFT code, 6 runs (100 atoms): 1,047 to 2,973 s each on 16 vCPUs (AMD EPYC)."]}